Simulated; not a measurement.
{"formula": "NaSb3O4Br2", "space_group": "Amm2", "property": "relaxed structure and formation energy", "method": {"name": "r²SCAN", "program": "our DFT code", "known_error": "On oxides and halides in our tests, it missed measured formation enthalpies by 0.07 eV per atom and volumes by 1% on average. Its competing phases and elements may have used any of our builds. Put on one zero, their energies agreed within 0.13 meV per atom in nine of ten, but about one magnetic run in fifty ended in another state."}, "notes": ["A learned potential took the relaxation's first steps, and DFT finished it. No distortion of lower symmetry was looked for, except any that an order of spins or orbitals brings, so the crystal may be unstable against one.", "The values with spin–orbit coupling rest on a further run, with no atom moved. All the others leave it out. In our tests on six compounds, our DFT code and VASP differed by 0.01 eV per atom on average in the coupling's effect on the formation energy.", "The hull is built from a list of measured and predicted phases of these elements, in the same method. Most of those were relaxed by a learned potential and then loosely by DFT, which in a few left the potential's cell as it was.", "A label such as Sb1 counts that element's sites, in the structure's order.", "The formation energy is relative to bcc Na, rhombohedral Sb, O₂ molecules and solid Br₂.", "Our list of phases has no other structure of this formula, so none was compared.", "The gap in r²SCAN is typically 20 to 30% too narrow, by our tests."], "structure": {"cell": {"a": 5.384, "b": 5.396, "c": 12.501}, "sites": [["Na", "2a", 0, 0, 0], ["Sb", "2a", 0, 0, 0.3036], ["Sb", "2b", 0.5, 0, 0.4723], ["Sb", "2b", 0.5, 0, 0.8029], ["O", "8f", 0.2599, 0.2391, 0.3843], ["Br", "2a", 0, 0, 0.6381], ["Br", "2b", 0.5, 0, 0.1273]], "relaxed_in": "r²SCAN", "before_relaxation": {"source": "a calculated one, made by putting other elements into a structure from the Materials Project or the Crystallography Open Database and relaxing it with the learned potential PET-OMat", "space_group": "Amm2", "cell": {"a": 5.432, "b": 5.444, "c": 12.707}, "sites": [["Na", "2a", 0, 0, 0], ["Sb", "2a", 0, 0, 0.3039], ["Sb", "2b", 0.5, 0, 0.472], ["Sb", "2b", 0.5, 0, 0.8036], ["O", "8f", 0.2595, 0.2394, 0.3858], ["Br", "2a", 0, 0, 0.6449], ["Br", "2b", 0.5, 0, 0.134]]}}, "values": {"formation_energy_eV_per_atom": -1.386, "energy_above_hull_meV_per_atom": 30, "cohesive_energy_eV_per_atom": 3.66, "band_gap_eV": 1.97, "gap_is_direct": false, "least_direct_gap_eV": 2.94, "density_g_per_cm3": 5.6, "volume_Å3_per_atom": 18.16, "magnetic_order": "none", "formation_energy_with_spin_orbit_eV_per_atom": -1.373, "band_gap_with_spin_orbit_eV": 1.9, "least_direct_gap_with_spin_orbit_eV": 2.74, "dimensions_of_bonding": 3, "is_polar": true, "nearest_neighbours_Å": {"Sb–O": 2.13, "Na–O": 2.46, "Na–Br": 3.13}, "neighbours": {"Na": "4 O at 2.46 Å and 4 Br (2 at 3.13 and 2 at 3.20 Å) [NaO₄Br₄ square antiprism]", "Sb1 and Sb3": "4 O at 2.15 to 2.17 Å, 4 Br at 3.39 to 3.48 Å and 2 Sb at 3.42 to 3.43 Å [more Br from 4.06 Å]", "Sb2": "4 O at 2.13 Å and 4 Br (2 at 3.32 and 2 at 3.40 Å)", "O": "3 Sb (1 at 2.13, 1 at 2.15 and 1 at 2.17 Å) and 1 Na at 2.46 Å", "Br1 and Br2": "2 Na at 3.13 to 3.20 Å and 6 Sb at 3.32 to 3.48 Å"}, "shortest_distances_of_other_pairs_Å": {"Na–Sb": 3.65}, "lowest_mixture_of_other_formulas": [{"formula": "Sb8O11Br2", "space_group": "P-1", "share_of_atoms": 0.525, "formation_energy_eV_per_atom": -1.343, "structure_is_from": "the Materials Project"}, {"formula": "Sb4O5Br2", "space_group": "P2_1/c", "share_of_atoms": 0.275, "formation_energy_eV_per_atom": -1.271, "structure_is_from": "the Materials Project"}, {"formula": "NaBr", "space_group": "Fm-3m", "share_of_atoms": 0.2, "formation_energy_eV_per_atom": -1.807, "structure_is_from": "the Materials Project"}], "energy_above_that_mixture_meV_per_atom": 30}, "notes_on_the_results": {"notes": ["Through its 4 O and 4 Br, Na shares faces with 5 Sb, edges with 8 Sb, and corners with 4 Na and 4 Sb. Through its 4 O and 4 Br, Sb1 shares faces with 1 Na and 4 Sb, edges with 2 Na and 6 Sb, and corners with 4 Na and 4 Sb. Through its 4 O and 4 Br, Sb2 shares faces with 4 Na and 1 Sb, edges with 8 Sb, and corners with 8 Sb. Through its 4 O and 4 Br, Sb3 shares faces with 5 Sb, edges with 6 Na and 2 Sb, and corners with 8 Sb.", "No moments survive from a start with parallel spins.", "The band gap is indirect, from a point near k = (0.5, 0.4, 1) to the zone-boundary point k = (0, 0, 1). The least direct gap lies at a point near k = (0, 0.17, 1). Here k is in the reciprocal axes of the conventional cell."]}, "run_times": {"relaxation_and_ground_state": ["The learned potential PET-MAD, first guess at the structure, which DFT may not use (10 atoms): 13 s on 4 vCPUs (AMD EPYC).", "Our DFT code, r²SCAN single point, 2 runs (10 atoms): 9 s (36 k-points) and 11 s (75 k-points, spin-polarised) on 4 vCPUs (Intel Xeon).", "Our DFT code, r²SCAN relaxation, 2 runs (10 atoms): 23 s (200 k-points, 2 steps) and 25 s (75 k-points, 6 steps) on 4 vCPUs (Intel Xeon).", "Our DFT code, r²SCAN single point with band energies, 3 runs (10 atoms, 75 k-points): from 11 s (bands at 7 k-points) to 17 s (bands at 63 k-points) on 4 vCPUs (Intel Xeon 6975P-C), summing to 42 s.", "Our DFT code, r²SCAN+SOC single point with band energies (10 atoms, 36 k-points, bands at 12 k-points): 32 s on 4 vCPUs (Intel Xeon 6975P-C).", "Together these used 10 vCPU-minutes."]}}